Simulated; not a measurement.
{"material": "Hf0.5Zr0.5O2, as a (011) film at +3% biaxial strain", "wanted": "its permittivity, stiffness and piezoelectric constants", "series": ["Hf0.5Zr0.5O2, in a cell of 32 formula units, as a film at +3% strain: the film's plane changes", "Hf0.5Zr0.5O2, in a cell of 32 formula units, as a (011) film: the strain changes", "Fluorite oxides, in a cell of 32 formula units, as a (011) film at +3% strain: the host changes"], "method": "Plane-wave PAW DFT in our DFT code, at 0 K, in a neutral periodic cell of 32 formula units, Hf16Zr16O64, with a smooth cutoff centred at 570 eV (510 in HSE06). Structures were searched with the learned potential PET-MAD, and relaxed on the forces of r²SCAN+rVV10. The cations are in one fixed quasi-random arrangement. The film is a bulk cell with no surfaces, whose plane is held at this strain from the same composition's stress-free polar phase (positive is tensile). It can stretch and shear out of that plane. The other phases are clamped to that plane, each in the lowest of the orientations that fit it best. One that wasn't found may last in an orientation that fits less well. Values in r²SCAN, PBEsol and LDA are each relaxed again in that functional, on its own lattice. Gaps are between the last filled and the first empty level on four k-points that include Γ, after a search for lower electronic states, and HSE06's are on the r²SCAN+rVV10 structures. Optical permittivities and Born charges are by perturbation theory, on k-points that our DFT code refines. The ions' harmonic response, the stiffness and the Berry phases are by finite differences on the k-point (¼, ¼, ¼).", "definitions": "Permittivities are relative and at fixed strain, stiffnesses are at fixed field, and piezoelectric constants are the proper ones. All are those of one domain, with no part from moving walls, hopping defects or a change of phase. Axes 1, 2 and 3 are x, y and z, which lie along or near each cell's a, b and c. In the polar phase a is the long axis, and c points along the polarisation as counted from the fluorite structure. The tetragonal phase has a cell like the fluorite's, and its fourfold axis is that of its largest shift, which is usually a. d33f is along the normal of the film, with the plane across it clamped. A mean is a third of the trace. Stiffnesses are the slopes of the stress in the strained state, and C13 is that of σ3. The effective polar frequency is that at which one vibration with all the Born charges' strength would give the ions' part of the permittivity. The shifts are means along axis 3, for a field or a strain along it, and linearity is tested only there. Coordinations are Hoppe's effective ones.", "known_errors": ["Mean errors of r²SCAN+rVV10 against measurements at room temperature, with marks that were set beforehand: monoclinic and polar fluorites' static permittivity, 17% on 4 values (mark 25%); bulk yttria-stabilised zirconia's static permittivity, 21% on 4 values (mark 20%) and 44% on 1 change with doping, which misses; doped tetragonal and cubic films' static permittivity, 41% on 6 values (mark 25%), which misses; yttria-stabilised zirconia's optical permittivity, 9% on 1 value (mark 10%).", "For HfO2 and its alloys alone, the sizes were off by these amounts: static permittivity −31 to +145% (8 values).", "For ZrO2 and its alloys alone, the sizes were off by these amounts: static permittivity −11 to +27% (6 values); optical permittivity +9% (1 value).", "Laboratories differ by up to about half on these permittivities. Stiffnesses, piezoelectric constants, strained films and uncompensated vacancies weren't checked against measurements.", "Against denser k-meshes, in one or two doped cells, the semilocal permittivities, stiffnesses and e33 moved by 0.2% at most, and the shears' e by under 2%, but the one k-point splits tetragonal HfO2's two equal principal values by up to 6%.", "In 16 polar cells VASP, along our DFT code's patterns of shifts, differed on average by 2.9% in the ions' part of ε33, 3.7% in e33 and 0.6% in C33.", "In 3 doped hafnias, the standard deviation between two or three quasi-random arrangements was 0 to 2% in the monoclinic phase's mean static permittivity, 1 to 5% in the polar one's, 18 to 39% in the tetragonal one's and 7 to 43% in e33.", "In 5 doped zirconias, the standard deviation between two or three quasi-random arrangements was 0 to 1% in the monoclinic phase's mean static permittivity, 1 to 10% in the polar one's, 2 to 7% in the tetragonal one's and 3 to 32% in e33."], "phases": {"polar orthorhombic (Pca2₁)": {"mean_static_permittivity": {"r²SCAN+rVV10": 27.0, "r²SCAN": 28.6, "PBEsol": 28.6, "LDA": 26.2}, "static_permittivity_normal_to_the_film": {"r²SCAN+rVV10": 27.1, "r²SCAN": 28.5, "PBEsol": 28.6, "LDA": 26.5}, "static_permittivity_11_22_33": {"r²SCAN+rVV10": [21.9, 28.8, 30.2], "r²SCAN": [21.9, 31.3, 32.7], "PBEsol": [23.4, 31.0, 31.2], "LDA": [22.6, 28.0, 28.1]}, "mean_optical_permittivity": {"r²SCAN+rVV10": 4.87, "r²SCAN": 4.83, "PBEsol": 5.3, "LDA": 5.32}, "e33_C_per_m2": {"r²SCAN+rVV10": -2.13, "r²SCAN": -2.47, "PBEsol": -2.02, "LDA": -1.89}, "e31_C_per_m2": {"r²SCAN+rVV10": -4.1, "r²SCAN": -5.28, "PBEsol": -3.91, "LDA": -2.85}, "e32_C_per_m2": {"r²SCAN+rVV10": -2.45, "r²SCAN": -2.73, "PBEsol": -2.35, "LDA": -2.07}, "e15_C_per_m2": {"r²SCAN+rVV10": -0.73, "r²SCAN": -0.89, "PBEsol": -0.72, "LDA": -0.54}, "e24_C_per_m2": {"r²SCAN+rVV10": 0.56, "r²SCAN": 0.45, "PBEsol": 0.61, "LDA": 0.66}, "d33f_pm_per_V": {"r²SCAN+rVV10": -3.87, "r²SCAN": -4.22, "PBEsol": -3.77, "LDA": -3.38}, "C11_C22_C33_GPa": {"r²SCAN+rVV10": [190, 347, 349], "r²SCAN": [98, 339, 337], "PBEsol": [192, 333, 336], "LDA": [278, 354, 354]}, "C23_C13_C12_GPa": {"r²SCAN+rVV10": [99, 33, 64], "r²SCAN": [91, -5, 32], "PBEsol": [98, 40, 67], "LDA": [109, 73, 102]}, "C44_C55_C66_GPa": {"r²SCAN+rVV10": [86, 58, 107], "r²SCAN": [83, 40, 97], "PBEsol": [80, 54, 102], "LDA": [86, 71, 116]}, "gap_eV": {"r²SCAN+rVV10": 4.54, "r²SCAN": 4.6, "PBEsol": 4.0, "LDA": 3.97, "HSE06": 5.68}, "lattice_constants_A": {"r²SCAN+rVV10": [5.408, 5.053, 5.096], "r²SCAN": [5.425, 5.067, 5.114], "PBEsol": [5.4, 5.046, 5.086], "LDA": [5.354, 5.004, 5.041]}, "what_explains_them_in_r²SCAN+rVV10": {"angles_deg": [92.9, 90.0, 90.0], "volume_per_cation_site_A3": 34.77, "density_g_per_cm3": 7.969, "by_element": {"Hf": {"coordination": 6.5, "bond_A": 2.143, "bader_charge_e": 2.73, "mean_born_charge_e": 5.24, "shift_against_O_pm_per_MV_per_cm": 1.02, "shift_against_O_pm_per_percent_of_strain": -1.4}, "Zr": {"coordination": 6.5, "bond_A": 2.154, "bader_charge_e": 2.69, "mean_born_charge_e": 5.32, "shift_against_O_pm_per_MV_per_cm": 1.11, "shift_against_O_pm_per_percent_of_strain": -1.48}, "O": {"coordination": 3.3, "bond_A": 2.149, "bader_charge_e": -1.36, "mean_born_charge_e": -2.64}}, "mean_stress_in_the_plane_GPa": 9.6, "anions'_mean_polar_shift_A": 0.252, "effective_polar_frequency_per_cm": 274, "ions'_part_of_the_permittivity_33": {"linear": 25.4, "between fields of ±1 MV/cm": 25.4}, "with_the_ions_clamped": {"e33_C_per_m2": 0.6, "C33_GPa": 409}, "ions'_part_of_e33_C_per_m2": {"linear": -2.74, "between strains of ±0.5%": -2.74}}}, "tetragonal (P4₂/nmc)": {"not_found": "It relaxed to a structure nearer to the polar phase. It ended 0.07 Å rms from the pure polar phase, with 0 atoms over 0.7 Å from its sites, and 14% of the way to the Pbcn phase."}, "monoclinic (P2₁/c)": {"orientation": "It has its long axis (when stress-free) at about 45° to the film's normal, its twofold axis in the film's plane and the normal within its obtuse angle.", "mean_static_permittivity": {"r²SCAN+rVV10": 20.6, "r²SCAN": 21.0, "PBEsol": 21.4, "LDA": 20.3}, "static_permittivity_normal_to_the_film": {"r²SCAN+rVV10": 21.3, "r²SCAN": 21.6, "PBEsol": 22.0, "LDA": 20.8}, "static_permittivity's_principal_values": {"r²SCAN+rVV10": [17.6, 21.9, 22.2], "r²SCAN": [17.6, 22.4, 23.1], "PBEsol": [17.9, 23.1, 23.3], "LDA": [17.2, 21.6, 22.0]}, "mean_optical_permittivity": {"r²SCAN+rVV10": 4.93, "r²SCAN": 4.9, "PBEsol": 5.35, "LDA": 5.36}, "gap_eV": {"r²SCAN+rVV10": 4.45, "r²SCAN": 4.42, "PBEsol": 3.85, "LDA": 3.88, "HSE06": 5.55}, "lattice_constants_A": {"r²SCAN+rVV10": [5.408, 4.915, 5.056], "r²SCAN": [5.425, 4.923, 5.076], "PBEsol": [5.4, 4.904, 5.052], "LDA": [5.354, 4.871, 5.003]}, "what_explains_them_in_r²SCAN+rVV10": {"angles_deg": [95.1, 90.0, 90.0], "volume_per_cation_site_A3": 33.46, "density_g_per_cm3": 8.279, "by_element": {"Hf": {"coordination": 6.8, "bond_A": 2.132, "bader_charge_e": 2.72, "mean_born_charge_e": 5.2, "shift_against_O_pm_per_MV_per_cm": 0.54}, "Zr": {"coordination": 6.7, "bond_A": 2.144, "bader_charge_e": 2.68, "mean_born_charge_e": 5.27, "shift_against_O_pm_per_MV_per_cm": 0.58}, "O": {"coordination": 3.4, "bond_A": 2.135, "bader_charge_e": -1.35, "mean_born_charge_e": -2.62}}, "mean_stress_in_the_plane_GPa": -0.2, "effective_polar_frequency_per_cm": 332, "ions'_part_of_the_permittivity_33": {"linear": 13.6, "between fields of ±1 MV/cm": 13.6}}}}, "changes": {"from": "Hf0.5Zr0.5O2, as a (011) film at 0% biaxial strain", "the polar phase's static permittivity normal to the film": {"r²SCAN+rVV10": 2.8, "r²SCAN": 3.3, "PBEsol": 2.9, "LDA": 2.4, "methods_agree_on_the_sign": "yes"}, "the polar phase's e33, in C/m²": {"r²SCAN+rVV10": -0.62, "r²SCAN": -1.1, "PBEsol": -0.59, "LDA": -0.28, "methods_agree_on_the_sign": "yes"}, "the polar phase's d33 with its plane clamped, in pm/V": {"r²SCAN+rVV10": -1.97, "r²SCAN": -2.44, "PBEsol": -2.06, "LDA": -1.64, "methods_agree_on_the_sign": "yes"}}, "r²SCAN+rVV10_structure_of_the_polar_phase": {"cell_A": [[10.816, 0.0, 0.0], [-0.002, 10.104, -0.242], [-0.002, -0.278, 10.188]], "fractional_positions": {"Hf": "0.9818 0.9925 0.0003; 0.9819 0.9920 0.5008; 0.0159 0.7586 0.2500; 0.9818 0.4924 0.4995; 0.0153 0.2579 0.7488; 0.7345 0.7572 0.4993; 0.7348 0.2578 0.4996; 0.5155 0.7571 0.7488; 0.5152 0.7572 0.2489; 0.4813 0.4927 0.9998; 0.4814 0.4930 0.5000; 0.5154 0.2586 0.7493; 0.2686 0.9917 0.2506; 0.2348 0.7584 0.9999; 0.2348 0.7580 0.4993; 0.2349 0.2573 0.9990", "Zr": "0.0151 0.7575 0.7488; 0.9838 0.4924 0.0016; 0.0152 0.2562 0.2492; 0.7675 0.9932 0.7505; 0.7677 0.9917 0.2519; 0.7355 0.7569 0.9994; 0.7677 0.4922 0.7506; 0.7672 0.4925 0.2516; 0.7358 0.2581 0.9996; 0.4826 0.9922 0.0008; 0.4828 0.9916 0.5019; 0.5142 0.2579 0.2495; 0.2672 0.9922 0.7518; 0.2677 0.4926 0.7506; 0.2673 0.4932 0.2505; 0.2351 0.2564 0.4993", "O": "0.8599 0.8617 0.8759; 0.8903 0.8602 0.6245; 0.8602 0.8584 0.3760; 0.8925 0.8602 0.1259; 0.9328 0.5960 0.8259; 0.8189 0.5958 0.5738; 0.9341 0.5953 0.3251; 0.8177 0.5950 0.0751; 0.8606 0.3597 0.8743; 0.8915 0.3598 0.6247; 0.8590 0.3600 0.3765; 0.8905 0.3599 0.1254; 0.9330 0.0964 0.8265; 0.8179 0.0955 0.5741; 0.9336 0.0940 0.3271; 0.8188 0.0950 0.0760; 0.6095 0.8919 0.8768; 0.6396 0.8908 0.6275; 0.6103 0.8910 0.3777; 0.6397 0.8912 0.1280; 0.6805 0.6583 0.8215; 0.5706 0.6563 0.5730; 0.6806 0.6583 0.3230; 0.5691 0.6564 0.0738; 0.6095 0.3929 0.8779; 0.6401 0.3913 0.6278; 0.6101 0.3923 0.3789; 0.6394 0.3927 0.1276; 0.6799 0.1586 0.8218; 0.5701 0.1575 0.5733; 0.6813 0.1575 0.3240; 0.5705 0.1568 0.0732; 0.3596 0.8587 0.8759; 0.3903 0.8578 0.6256; 0.3589 0.8593 0.3753; 0.3901 0.8594 0.1262; 0.4339 0.5952 0.8253; 0.3182 0.5953 0.5735; 0.4338 0.5957 0.3256; 0.3180 0.5959 0.0737; 0.3599 0.3594 0.8752; 0.3923 0.3603 0.6252; 0.3598 0.3609 0.3752; 0.3905 0.3604 0.1239; 0.4328 0.0960 0.8248; 0.3177 0.0944 0.5754; 0.4323 0.0945 0.3251; 0.3173 0.0957 0.0762; 0.1104 0.8924 0.8790; 0.1398 0.8917 0.6274; 0.1103 0.8925 0.3786; 0.1404 0.8925 0.1287; 0.1814 0.6577 0.8241; 0.0712 0.6562 0.5720; 0.1809 0.6590 0.3225; 0.0706 0.6582 0.0739; 0.1106 0.3914 0.8773; 0.1392 0.3915 0.6274; 0.1095 0.3924 0.3774; 0.1406 0.3915 0.1267; 0.1804 0.1582 0.8228; 0.0693 0.1558 0.5742; 0.1810 0.1564 0.3225; 0.0705 0.1569 0.0714"}}, "run_times": ["one phase's search with PET-MAD, and its r²SCAN+rVV10 relaxations in our DFT code, 3 runs (96 atoms): 60 to 85 s each on 4 vCPUs (AMD EPYC).", "one phase's r²SCAN+rVV10 relaxations in our DFT code as a clamped film, with starts and steps from PET-MAD, 3 runs (96 atoms): 51 to 259 s each on 8 vCPUs (AMD EPYC, Intel Xeon).", "r²SCAN+rVV10 relaxations and responses to fields and strains, for 2 phases, in our DFT code (96 atoms): 1,923 s on 16 vCPUs (AMD EPYC).", "the phases relaxed again in r²SCAN, in our DFT code, with steps from PET-MAD (96 atoms): 110 s on 8 vCPUs (Intel Xeon).", "r²SCAN relaxations and responses to fields and strains, for 2 phases, in our DFT code (96 atoms): 2,266 s on 16 vCPUs (Intel Xeon).", "the phases relaxed again in PBEsol, in our DFT code, with steps from PET-MAD (96 atoms): 151 s on 8 vCPUs (Intel Xeon).", "PBEsol relaxations and responses to fields and strains, for 2 phases, in our DFT code (96 atoms): 1,973 s on 16 vCPUs (Intel Xeon).", "the phases relaxed again in LDA, in our DFT code, with steps from PET-MAD (96 atoms): 123 s on 8 vCPUs (Intel Xeon).", "LDA relaxations and responses to fields and strains, for 2 phases, in our DFT code (96 atoms): 1,188 s on 16 vCPUs (Intel Xeon).", "HSE06 single points in our DFT code, with a search for lower electronic states (96 atoms): 623 s on 16 vCPUs (AMD EPYC)."]}